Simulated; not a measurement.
{"formula": "Rb2Hf3OF12", "space_group": "R-3m", "property": "phonon spectrum", "method": {"name": "harmonic phonons by finite displacements in r²SCAN", "program": "The DFT code for the forces and phonopy 4.13 for the interpolation, with our own scripts for the force constants and sums", "known_error": "In our tests of r²SCAN on insulators without moments, the highest optical frequency at Γ, without any longitudinal shift, was typically 1.3% from the measured one (91 crystals) and the entropy at 298 K 1.2% (62), with nine in ten within about 6 and 4%, but one soft polar mode was 30% too low."}, "notes": ["The force constants are from frozen waves at 4 distinct wavevectors, on a superlattice that is at least 15 Å across.", "The LO–TO splitting is from Born charges and ε∞ found by perturbation theory with r²SCAN.", "The optical frequencies at Γ are without the shift of the longitudinal modes.", "The sums over the modes are given whether or not the crystal survives to each temperature, and leave out anharmonicity and thermal expansion.", "An instability between the calculated wavevectors could be missed, as could a weak one to a uniform strain.", "The Debye temperature is that of a Debye spectrum with the same mean frequency, and can lie far from the usual one, which rests on the sound waves.", "The dispersion's lines are in the reciprocal axes of the conventional cell, and run from Γ up to the wave that doubles the primitive cell. A point with * is interpolated, which is least sure for the lowest branches, and can make a real mode imaginary. At ζ = 0 the longitudinal modes have their shift for that direction. Only the lowest and the highest modes are listed, and … stands for the rest.", "Wavevectors q are in the reciprocal axes of the conventional cell.", "The values leave out spin–orbit coupling.", "The remaining notes are on the crystal's structure and ground state.", "The gap of a halide in r²SCAN is typically 25 to 35% too narrow, by our tests."], "structure": {"cell": {"a": 7.692, "c": 29.828}, "sites": [["Rb", "3a", 0, 0, 0], ["Rb", "3b", 0, 0, 0.5], ["Rb", "6c", 0, 0, 0.1376], ["Hf", "18h", 0.151, 0.849, 0.2734], ["O", "6c", 0, 0, 0.2878], ["F", "18f", 0.3515, 0, 0], ["F", "18h", 0.1119, 0.8881, 0.5951], ["F", "18h", 0.1442, 0.8558, 0.2071], ["F", "18h", 0.1635, 0.8365, 0.9261]], "relaxed_in": "r²SCAN", "starting_structure": "a measured one from the Crystallography Open Database"}, "values": {"has_imaginary_modes": false, "highest_frequency_cm-1": 694, "optical_frequencies_at_gamma_cm-1": [45, 51, 51, 55, 55, 63, 63, 78, 80, 80, 89, 93, 100, 104, 104, 105, 116, 116, 118, 118, 135, 135, 137, 137, 140, 145, 154, 159, 159, 160, 163, 163, 177, 181, 183, 183, 184, 184, 194, 194, 201, 209, 209, 213, 218, 218, 219, 223, 223, 254, 254, 264, 264, 266, 284, 284, 290, 295, 297, 297, 298, 299, 308, 325, 325, 330, 333, 333, 337, 341, 341, 344, 351, 357, 357, 358, 378, 389, 389, 400, 400, 400, 413, 413, 421, 423, 427, 446, 446, 462, 465, 465, 509, 509, 522, 522, 528, 528, 541, 543, 565, 675, 675, 680, 680], "highest_longitudinal_frequency_at_gamma_cm-1": 692, "frequencies_at_zone_boundary_cm-1": {"q = (0, 0, 3/2)": [24, 24, 42, 44, 44, 45, 56, 56, 57, 57, 79, 86, 86, 91, 93, 99, 99, 101, 106, 116, 116, 122, 122, 135, 135, 138, 138, 141, 152, 154, 157, 157, 164, 164, 165, 172, 178, 184, 184, 184, 184, 192, 192, 201, 209, 209, 214, 217, 217, 223, 223, 229, 255, 255, 262, 262, 265, 284, 284, 287, 297, 299, 299, 299, 308, 315, 325, 325, 334, 334, 334, 341, 341, 342, 344, 351, 358, 358, 360, 382, 389, 389, 400, 400, 400, 413, 413, 421, 425, 427, 448, 448, 460, 460, 511, 511, 521, 521, 529, 529, 531, 543, 565, 574, 675, 675, 680, 680], "q = (1/2, 0, 1/2)": [40, 51, 51, 52, 54, 58, 59, 68, 71, 72, 77, 80, 88, 89, 95, 98, 102, 110, 110, 118, 121, 132, 133, 135, 137, 139, 140, 142, 146, 152, 161, 164, 167, 168, 172, 179, 180, 181, 182, 186, 188, 196, 196, 202, 205, 209, 215, 217, 218, 222, 224, 241, 246, 249, 259, 260, 272, 274, 284, 285, 292, 293, 293, 299, 301, 314, 318, 320, 326, 329, 341, 341, 348, 353, 360, 360, 366, 369, 372, 374, 375, 384, 396, 410, 413, 418, 418, 419, 422, 431, 436, 445, 466, 471, 494, 508, 508, 522, 524, 527, 529, 531, 561, 570, 678, 684, 689, 691], "q = (0, 1/2, 1)": [40, 47, 48, 49, 55, 60, 63, 70, 71, 77, 80, 80, 86, 91, 91, 95, 101, 108, 109, 119, 122, 129, 133, 137, 138, 138, 142, 143, 146, 155, 159, 160, 167, 168, 173, 179, 180, 180, 182, 187, 189, 194, 196, 201, 204, 210, 216, 217, 217, 222, 229, 234, 246, 252, 257, 259, 266, 277, 286, 288, 290, 292, 298, 299, 300, 313, 316, 320, 326, 330, 341, 341, 348, 353, 360, 363, 366, 370, 371, 374, 376, 384, 396, 405, 412, 414, 418, 418, 423, 423, 438, 448, 460, 485, 492, 509, 511, 520, 521, 528, 529, 533, 563, 568, 678, 684, 686, 693]}, "dispersion_cm-1": {"(ζ, 0, 0)": {"ζ = 0": [0, 0, 0, 45, 51, 55, 55, 55, 63, 63, 78, 80, 80, 89, 93, 100, 104, 104, 105, "…", 545, 565, 675, 680, 680, 692], "ζ = 3/4*": [33, 40, 43, 49, 55, 56, 59, 64, 69, 76, 77, 82, 83, 87, 90, "…", 571, 677, 682, 685, 686], "ζ = 3/2": [40, 47, 48, 49, 55, 60, 63, 70, 71, 77, 80, 80, 86, 91, 91, 95, "…", 568, 678, 684, 686, 693]}, "(ζ, ζ, 0)": {"ζ = 0": [0, 0, 0, 45, 51, 55, 55, 55, 63, 63, 78, 80, 80, 89, 93, 100, 104, 104, 105, "…", 545, 565, 675, 680, 680, 692], "ζ = 1/3*": [40, 51, 51, 53, 57, 60, 67, 71, 78, 79, 81, 83, 84, 94, 95, 96, 96, "…", 567, 683, 683, 685, 693], "ζ = 1/2": [40, 47, 48, 49, 55, 60, 63, 70, 71, 77, 80, 80, 86, 91, 91, 95, "…", 568, 678, 684, 686, 693]}, "(0, 0, ζ)": {"ζ = 0": [0, 0, 0, 48, 51, 51, 55, 55, 63, 63, 79, 80, 80, 89, 93, 104, 104, 105, 116, 116, 118, 118, 119, 135, 135, "…", 543, 565, 574, 675, 675, 680, 680], "ζ = 3/4*": [16, 16, 28, 46, 48, 48, 55, 55, 60, 60, 79, 83, 83, 90, 93, 101, 101, 105, 110, 116, 116, 121, 121, "…", 543, 565, 574, 675, 675, 680, 680], "ζ = 3/2": [24, 24, 42, 44, 44, 45, 56, 56, 57, 57, 79, 86, 86, 91, 93, 99, 99, 101, 106, 116, 116, 122, 122, "…", 543, 565, 574, 675, 675, 680, 680]}}, "density_of_states": {"bin_width_cm-1": 40, "percent_of_modes": [1, 9, 8, 10, 12, 8, 5, 9, 8, 7, 7, 3, 3, 5, 1, 0, 1, 3]}, "mean_frequency_cm-1": 277, "mean_frequency_by_element_cm-1": {"Rb": 85, "Hf": 173, "O": 523, "F": 314}, "debye_temperature_of_the_mean_frequency_K": 531, "widest_gap_cm-1": 101, "branch_groups": [{"branches": 92, "range_cm-1": [0, 448], "kinetic_energy_percent": {"F": 65, "Hf": 19, "Rb": 13}}, {"branches": 12, "range_cm-1": [460, 574], "kinetic_energy_percent": {"F": 92}}, {"branches": 4, "range_cm-1": [675, 694], "kinetic_energy_percent": {"O": 80, "F": 18}}], "zero_point_energy_meV_per_atom": 51.4, "vibrational_free_energy_meV_per_atom": {"50 K": 51, "100 K": 48, "200 K": 35, "298 K": 13, "600 K": -93, "1000 K": -290}, "vibrational_entropy_J_per_K_mol_atoms": {"50 K": 2.5, "100 K": 7.6, "200 K": 17.4, "298 K": 25.2, "600 K": 41.0, "1000 K": 53.4}, "isochoric_heat_capacity_J_per_K_mol_atoms": {"50 K": 4.6, "100 K": 10.5, "200 K": 17.8, "298 K": 21.0, "600 K": 23.8, "1000 K": 24.5}, "isochoric_specific_heat_at_298_K_J_per_g_K": 0.397, "mean_on_site_force_constant_N_per_m": {"Rb": 44, "Hf": 444, "O": 292, "F": 131}, "rms_displacement_along_one_axis_at_298_K_Å": {"Rb": 0.14, "Hf": 0.068, "O": 0.08, "F": 0.104}, "rms_displacement_along_one_axis_at_0_K_Å": {"Rb": 0.053, "Hf": 0.028, "O": 0.051, "F": 0.061}, "rms_displacement_by_axis_at_298_K_Å": {"Rb": {"c": 0.148, "perpendicular to c": 0.135}, "Hf": {"c": 0.077, "perpendicular to c": 0.063}, "O": {"c": 0.101, "perpendicular to c": 0.067}, "F": {"c": 0.107, "perpendicular to c": 0.103}}}, "ground_state": {"method": "r²SCAN", "program": "dft", "energy_above_hull_meV_per_atom": 0, "magnetic_order": "none"}, "notes_on_the_results": {"notes": ["The zone's boundary is listed only where a wave doubles the cell. The softest mode there has 65% of its kinetic energy on Hf and 27% on F, and moves the atoms mostly perpendicular to c."]}, "run_times": {"this_property": ["r²SCAN single point (36 atoms, 32 k-points): 26 s on 4 vCPUs (AMD EPYC).", "r²SCAN single point, 105 runs: from 12 s (36 atoms, 32 k-points) to 52 s (72 atoms, 16 k-points) on 16 vCPUs, summing to 61 min.", "r²SCAN DFPT permittivity and Born charges with their ground state (36 atoms, 25 k-points, further k-points of its own for the field's response): 28 s on 16 vCPUs (AMD EPYC).", "phonopy, phonon spectrum and thermal properties from given force constants (36 atoms): 10 s on 4 vCPUs (AMD EPYC).", "phonopy, phonon density of states from given force constants (36 atoms): 5 s on 4 vCPUs (AMD EPYC).", "phonopy, phonon dispersion from given force constants (36 atoms): 2 s on 4 vCPUs (AMD EPYC).", "Together these used 17 vCPU-hours."]}}